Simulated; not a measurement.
{"formula": "Zr2WO4(PO4)2", "space_group": "Pbcn", "property": "point defect", "of": {"defect": "Zr vacancy"}, "method": {"name": "r²SCAN supercell at one k-point, searched from several starting structures in PBEsol, corrected for its size, and set against HSE06's band edges", "program": "VASP 6.6.1, with our DFT code for the band edges and the permittivity, and pydefect 0.10.1 for the correction"}, "notes": ["Charges from +2 to −4 were calculated, in a supercell of 68 atoms whose images lie 9.2 Å apart. There, at one mean-value k-point, away from Γ, VASP relaxed 79 defect structures with PBEsol, and then, with r²SCAN, the best at each charge that the defect held. A relaxation stops, often at its first step in the second functional, once it is predicted to gain under 4 meV more in the first or 8 meV in the second, and that gain is counted. One that runs out of steps may have up to 50 meV left. The size correction (after Kumagai and Oba) uses a static permittivity of 8.0 to 9.4 by axis.", "The band edges are HSE06's, by our DFT code, 5.3 eV apart. Aligned by the mean electrostatic potential, HSE06's valence-band top lies 0.78 eV below r²SCAN's, and its conduction-band bottom 0.36 eV above r²SCAN's, whose gap is 4.14 eV with the supercell's settings. These values leave out spin–orbit coupling, which narrows the ground state's gap by 0.02 eV. Unless it is said below, a deep level stays put while those edges move, so its depth changes by that edge's shift.", "Only the nearest neighbours are listed, so longer bonds may be left out.", "The remaining notes are on the crystal's structure and ground state.", "In a wide-gap oxide of Ti, V, Nb, Ta, Mo or W, the gap in r²SCAN is typically 0 to 15% below the measured edge of absorption, by our tests."], "caution": "Some of these results are doubtful; see the notes after them.", "values": {"stable_charges": null, "transition_levels": null, "formation_energy_with_fermi_level_at_valence_band_top_eV": null, "formation_energy_with_fermi_level_in_mid_gap_eV": null}, "structure": {"cell": {"a": 12.385, "b": 9.23, "c": 9.407}, "sites": [["Zr", "8d", 0.1307, 0.226, 0.0479], ["W", "4c", 0, 0.5384, 0.25], ["P", "8d", 0.1433, 0.1169, 0.3947], ["O", "8d", 0.0279, 0.1698, 0.4168], ["O", "8d", 0.0701, 0.3503, 0.8727], ["O", "8d", 0.0939, 0.4263, 0.1602], ["O", "8d", 0.1517, 0.0449, 0.9289], ["O", "8d", 0.1764, 0.1412, 0.239], ["O", "8d", 0.2192, 0.2008, 0.4935]], "relaxed_in": "r²SCAN", "starting_structure": "a calculated one from the Materials Project"}, "ground_state": {"method": "r²SCAN", "program": "our DFT code", "energy_above_hull_meV_per_atom": 5, "magnetic_order": "none"}, "notes_on_the_results": {"notes": ["The defect's levels aren't settled, since at a charge of −1 a run didn't finish or didn't settle.", "The study goes on without counting those runs of the defect, so none of the numbers below is settled. That leaves no calculated state at a charge of −1, though one there may be stable. It may lie far lower, so any formation energy below may be far too high, and any charge beyond those that were calculated is a guess. As the Fermi level rises through the gap, the defect's charge goes from +2 to +1, then 0, then −2, then −3, then −4. (+2/+1) lies 1.46 eV above the valence-band top and 3.82 eV below the conduction-band bottom. (+1/0) lies 1.66 eV above the valence-band top and 3.61 eV below the conduction-band bottom. (0/−2) isn't settled: at a charge of −1, a state that holds its hole may be missing. Whatever that state's energy, the charges 0 and −2 cross 2.50 eV above the valence-band top and 2.78 eV below the conduction-band bottom. The charge of 0 may not be stable at all, since the state at a charge of −1 may lie lower. (−2/−3) lies 2.87 eV above the valence-band top and 2.40 eV below the conduction-band bottom. (−3/−4) lies 3.25 eV above the valence-band top and 2.03 eV below the conduction-band bottom.", "At a charge of −4, its 6 nearest O (at first 2.03 to 2.18 Å away) move by 0.1 to 0.5 Å outwards. At a charge of −3, with one unpaired electron and 72% of the atoms' spin on two O, its 6 nearest O (at first 2.03 to 2.18 Å away) move by up to 0.4 Å outwards and 0.1 Å inwards. At a charge of −2, one O atom nearby moves 1.1 Å, and then has 1 O at 1.53 Å and 1 P at 1.65 Å, while 5 other O atoms move 0.6 to 0.9 Å. At a charge of 0, one O atom nearby moves 2.6 Å, into the empty site, and then has 2 O at 1.50 Å, while one other O atom moves 2.5 Å towards the site. At a charge of +1, with one unpaired electron and 51% of the atoms' spin on one O, one O atom nearby moves 2.5 Å towards the site, and then has 1 W at 1.70 Å, while one other O atom moves 2.4 Å, and 3 atoms have between them formed 2 O–O bonds of 1.46 Å.", "Formation energy, not settled: 8.43 eV with the Fermi level in mid-gap (5.59 eV at the valence-band top and −1.27 eV at the conduction-band bottom), under the conditions of growth that favour the defect most, with a chemical potential, counted from the element at 0 K, of −9.36 eV for Zr, in equilibrium with O₂ gas at 1000 K and 1 bar, solid Zr₂O(PO₄)₂ from the Materials Project and solid ZrP₂O₇ (structure by analogy). Under the conditions that favour it least, it costs 2.71 eV more. Where the energy is below zero, the defect would form until it had moved the Fermi level. These energies put the crystal 5 meV per atom above its competing phases of other formulas, which is within the functional's error, so it is taken as level with them, which narrows the chemical potentials' range or fixes them.", "At a charge of −3 the defect can capture a hole from the valence-band top, which frees 2.87 eV. Its luminescence isn't settled, since its levels aren't, so these numbers are only for information. The atoms then move, by 8.8 amu^½ Å in mass-weighted distance, and give 1.20 eV to phonons, so the emission peaks at 1.67 eV. Of that relaxation, 0.40 eV is the correction for the cell's size, mostly for the ions' polarisation beyond it. The motion and its forces are only those within the cell. By the forces that set off that motion, the phonons' mean energy is 48 meV, and so the Huang–Rhys factor is 25. That makes the band 0.56 eV wide at half its height in the cold, and 0.66 eV at 300 K. The two states' parabolas cross 0.58 eV up, which is the classical barrier to capture without light. Any error in HSE06's gap passes into these energies.", "At a charge of 0 and −2 at least one starting structure didn't settle, or rearranged the whole cell, and is left out. At a charge of −2 or above, the vacancy's holes can bond the anions around it in many ways. So further starting structures brought those anions together, or moved one towards the empty site. The most promising new structures, if any, were also relaxed in r²SCAN, and count where it finds them clearly lower. A still lower one isn't ruled out.", "These further numbers aren't settled. With a calculated band mass of 4.7 free-electron masses, a hydrogen-like model would bind the hole at a charge of −1 by roughly 3.3 eV, though it doesn't hold for so tight an orbit."], "on_the_method": {"known_error": "This sort of defect wasn't checked systematically, but donors' levels deeper than 0.1 eV were 0.4 eV from measured ones on average, and anion vacancies' 0.6 eV; formation energies were 0.5 eV off for Schottky and Frenkel pairs, nearly all in halides, and a like calculation of neutral oxygen vacancies was 0.8 eV off."}}, "run_times": {"this_property": ["Our DFT code, HSE06 single point with band energies (68 atoms, 4 k-points, bands at 3 k-points): 6.5 min on 32 vCPUs (AMD EPYC).", "Our DFT code, r²SCAN single point with band energies (68 atoms, 24 k-points, bands at 4 k-points): 24 s on 16 vCPUs (AMD EPYC).", "Our DFT code, r²SCAN DFPT Γ-point phonons, permittivity and Born charges with their ground state (68 atoms, 8 k-points, further k-points of its own for the field's response): 4.9 min on 16 vCPUs (AMD EPYC).", "pydefect, finite-size charge corrections, 71 runs: 2 to 4 s each on 4 vCPUs (AMD EPYC), summing to 3.2 min.", "Its runs, timed or not, include those on the perfect crystal, and any on an element, but not those behind its hull of competing phases."]}}